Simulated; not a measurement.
{"material": "amorphous Ho₂O₃ on GaN", "family": "amorphous insulators on GaN and silicon carbide", "design": {"channel": "GaN", "host": "Ho", "guest": null, "share": 0.1, "nitrogen": 0}, "what": "one cell of amorphous Ho₂O₃", "formula": "Ho38O57", "method": "Quenched from the melt with the learned potential PET-MAD, which also gave the vibrations, and relaxed with its cell in r²SCAN (our DFT code). The gap with vibrations is from one snapshot, so its difference from the gap at rest is noisy. A gap is at Γ. It passes over one filled level for every 20 anions, and up to as many empty ones that are spread over fewer than ten atoms. The optical permittivity is from r²SCAN in VASP.", "check_against_measurements": {"summary": "Barriers for holes were compared with 18 photoemission values from three groups, mostly of simple oxides on GaN. A change of insulator within one group's values was 0.63 eV off, against 1.03 eV for predicting no change, but among the metal oxides alone it was hardly better than predicting no change. Barriers for electrons failed the same check (1.6 eV off, no better than no change), and oxynitrides, the interface's own dipole and the other properties are unchecked.", "properties": {"barrier for holes": {"bar": "missed, with an error in a change of 0.63 eV, where 0.5 was allowed and predicting no change gives 1.03", "least_change_taken_as_resolved": "0.65 eV"}}, "failed": {"barrier for electrons": "an error in a change of 1.63 eV, against a bar of 0.50 and 1.60 for predicting no change"}}, "known_limit": "Against 12 measured cases on GaN and SiC, ten of this method's conduction edges were within about 0.8 eV, as often high as low. MgO's was about 3 eV too low, and that of an oxide of Al and Ti 1.5 eV too high. So a change in the barrier for electrons between insulators was no better than predicting none. Where our DFT code holds a lanthanide's 4f shell in the core, it uses pslibrary's PAW files with an added f projector. That projector was set by agreement with VASP, so a repeat in VASP isn't wholly independent.", "caveats": ["The learned potential treated Ho as Y. DFT has Ho with its 4f shell in the core, so the edges leave out any 4f levels.", "By our own rule, a cell is partly crystallised if its cations' strongest Bragg peak is over half a perfect crystal's. Glassy ones have 0.15 to 0.4 of it, and some lie between.", "The hybrid's gaps of these glasses can miss those of real films by about 2 eV either way. Silica's is 9.9 eV against a measured 8.9 (Afanas'ev and Stesmans, 2000), and MgO's barriers on GaN are 2.3 eV for holes and 0.1 for electrons, against a measured 1.2 and 2.8 (Supardan and colleagues, 2019)."], "quench_ps": 13.8, "partly_crystallised": false, "density_g_cm3": 8.247, "optical_permittivity_zz": 3.7, "gap_ev": {"r2scan": 3.681, "hse06": 4.67, "dielectric_dependent_pbe0": 5.577, "dielectric_dependent_pbe0_with_vibrations": 5.36}, "cations": {"Ho": {"anions_around": 5.895, "median_bond_angstrom": 2.256}}, "largest_force_left_ev_angstrom": 0.06, "structure_from_learned_potential": {"lattice_angstrom": [[11.424, 0.0, 0.0], [0.0, 11.424, 0.0], [0.0, 0.0, 11.424]], "sites_fractional": [["Ho", 0.3248, 0.9678, 0.6935], ["O", 0.7654, 0.6045, 0.744], ["Ho", 0.2036, 0.6713, 0.9986], ["Ho", 0.0115, 0.9835, 0.7105], ["O", 0.0431, 0.386, 0.5764], ["Ho", 0.3907, 0.7121, 0.5617], ["Ho", 0.4411, 0.9453, 0.0381], ["O", 0.7873, 0.7529, 0.216], ["O", 0.2678, 0.6606, 0.3967], ["Ho", 0.8723, 0.0383, 0.4445], ["O", 0.2631, 0.3429, 0.4832], ["O", 0.7391, 0.8813, 0.4745], ["O", 0.0637, 0.0243, 0.0513], ["Ho", 0.3823, 0.7526, 0.2578], ["O", 0.8929, 0.3264, 0.8444], ["Ho", 0.1761, 0.5116, 0.4771], ["O", 0.5837, 0.0805, 0.0078], ["Ho", 0.1171, 0.2063, 0.5028], ["O", 0.7262, 0.1113, 0.5474], ["O", 0.8272, 0.2965, 0.0896], ["O", 0.6588, 0.343, 0.7826], ["Ho", 0.8436, 0.7641, 0.5995], ["O", 0.286, 0.6957, 0.8261], ["Ho", 0.1224, 0.8091, 0.4191], ["Ho", 0.9321, 0.8883, 0.1053], ["Ho", 0.4811, 0.4889, 0.0841], ["O", 0.0803, 0.2461, 0.1462], ["Ho", 0.6726, 0.7103, 0.0689], ["O", 0.3876, 0.0673, 0.8506], ["O", 0.7453, 0.6213, 0.4911], ["O", 0.2593, 0.9109, 0.3197], ["Ho", 0.6152, 0.9683, 0.6138], ["O", 0.133, 0.2698, 0.9085], ["O", 0.0237, 0.7368, 0.0247], ["Ho", 0.5955, 0.7264, 0.7936], ["O", 0.5357, 0.1788, 0.3007], ["O", 0.0219, 0.1286, 0.3513], ["O", 0.5028, 0.9085, 0.215], ["Ho", 0.39, 0.3013, 0.3405], ["Ho", 0.8966, 0.496, 0.4962], ["O", 0.4883, 0.8026, 0.4259], ["O", 0.7239, 0.856, 0.7269], ["Ho", 0.7427, 0.4194, 0.9473], ["O", 0.9707, 0.7926, 0.745], ["O", 0.5858, 0.5755, 0.9418], ["Ho", 0.0556, 0.3852, 0.7746], ["O", 0.8234, 0.5725, 0.0365], ["O", 0.9519, 0.4682, 0.3212], ["Ho", 0.6746, 0.1737, 0.1446], ["O", 0.5042, 0.5956, 0.6773], ["O", 0.455, 0.0701, 0.5527], ["O", 0.2585, 0.5588, 0.6343], ["Ho", 0.3679, 0.5221, 0.793], ["O", 0.5116, 0.3497, 0.5051], ["O", 0.0183, 0.7988, 0.2615], ["O", 0.0273, 0.6435, 0.5293], ["O", 0.8158, 0.0506, 0.0725], ["Ho", 0.9051, 0.6745, 0.8837], ["O", 0.2826, 0.1484, 0.3551], ["Ho", 0.1673, 0.0667, 0.2195], ["O", 0.8882, 0.0743, 0.83], ["O", 0.2367, 0.8255, 0.5882], ["O", 0.3495, 0.3983, 0.1927], ["O", 0.5424, 0.6358, 0.2068], ["Ho", 0.5262, 0.2104, 0.8739], ["Ho", 0.6646, 0.7447, 0.361], ["O", 0.9812, 0.9008, 0.5286], ["Ho", 0.2126, 0.0922, 0.9277], ["Ho", 0.9338, 0.2879, 0.253], ["O", 0.5766, 0.8363, 0.9489], ["Ho", 0.6574, 0.2429, 0.4418], ["O", 0.6437, 0.0974, 0.7678], ["Ho", 0.1392, 0.7041, 0.7082], ["Ho", 0.9583, 0.6232, 0.1825], ["O", 0.1686, 0.9515, 0.8055], ["O", 0.0646, 0.5625, 0.8312], ["Ho", 0.6479, 0.4747, 0.6437], ["O", 0.9572, 0.1367, 0.5967], ["O", 0.4775, 0.8425, 0.6817], ["O", 0.3214, 0.5023, 0.978], ["O", 0.1175, 0.5371, 0.1235], ["O", 0.3073, 0.0816, 0.0908], ["O", 0.7731, 0.3594, 0.551], ["Ho", 0.7219, 0.976, 0.9062], ["O", 0.5874, 0.3305, 0.0361], ["O", 0.3266, 0.784, 0.082], ["O", 0.3984, 0.3303, 0.776], ["Ho", 0.9476, 0.178, 0.9886], ["Ho", 0.3789, 0.247, 0.6119], ["Ho", 0.7976, 0.2084, 0.7071], ["O", 0.8087, 0.8164, 0.9719], ["Ho", 0.4246, 0.0099, 0.3608], ["O", 0.7856, 0.1834, 0.3137], ["O", 0.2213, 0.1318, 0.6379], ["Ho", 0.1985, 0.3802, 0.0751]]}, "structure_after_r2scan": {"lattice_angstrom": [[11.389, -0.02, 0.036], [-0.02, 11.098, 0.098], [0.036, 0.098, 11.438]], "sites_fractional": [["Ho", 0.3257, 0.9669, 0.6957], ["O", 0.7655, 0.6038, 0.7471], ["Ho", 0.2041, 0.6707, 0.998], ["Ho", 0.0113, 0.9858, 0.7104], ["O", 0.0443, 0.3847, 0.576], ["Ho", 0.3926, 0.7128, 0.5623], ["Ho", 0.4405, 0.9459, 0.0365], ["O", 0.7883, 0.7543, 0.2163], ["O", 0.2704, 0.6608, 0.3999], ["Ho", 0.8723, 0.0406, 0.4467], ["O", 0.2649, 0.3433, 0.4846], ["O", 0.74, 0.8814, 0.4758], ["O", 0.0633, 0.0222, 0.0486], ["Ho", 0.3845, 0.7517, 0.2594], ["O", 0.8924, 0.3302, 0.8425], ["Ho", 0.177, 0.5134, 0.4855], ["O", 0.5852, 0.0805, 0.0066], ["Ho", 0.1175, 0.2061, 0.5013], ["O", 0.7253, 0.1142, 0.5472], ["O", 0.8242, 0.2976, 0.0881], ["O", 0.6572, 0.3439, 0.7823], ["Ho", 0.8438, 0.7635, 0.6024], ["O", 0.288, 0.7002, 0.827], ["Ho", 0.122, 0.8086, 0.4197], ["Ho", 0.9305, 0.8875, 0.1056], ["Ho", 0.4799, 0.4892, 0.0837], ["O", 0.0766, 0.2427, 0.1427], ["Ho", 0.6752, 0.709, 0.0705], ["O", 0.3876, 0.0603, 0.854], ["O", 0.7465, 0.6196, 0.4941], ["O", 0.2597, 0.9101, 0.3186], ["Ho", 0.6146, 0.969, 0.6135], ["O", 0.1302, 0.2662, 0.9063], ["O", 0.024, 0.7359, 0.0246], ["Ho", 0.5963, 0.7267, 0.7964], ["O", 0.535, 0.1808, 0.3026], ["O", 0.0223, 0.1285, 0.3505], ["O", 0.4999, 0.9126, 0.2144], ["Ho", 0.3905, 0.3049, 0.3423], ["Ho", 0.8998, 0.4947, 0.494], ["O", 0.4907, 0.8035, 0.4248], ["O", 0.7248, 0.8572, 0.7268], ["Ho", 0.7393, 0.4213, 0.9451], ["O", 0.9692, 0.7931, 0.7454], ["O", 0.5897, 0.5753, 0.9433], ["Ho", 0.0562, 0.3848, 0.7729], ["O", 0.8227, 0.5718, 0.0397], ["O", 0.9488, 0.4667, 0.3198], ["Ho", 0.6727, 0.1735, 0.1441], ["O", 0.5046, 0.5956, 0.6794], ["O", 0.452, 0.0711, 0.5531], ["O", 0.2576, 0.5591, 0.6402], ["Ho", 0.3677, 0.5219, 0.7935], ["O", 0.5129, 0.3551, 0.505], ["O", 0.0207, 0.7962, 0.2613], ["O", 0.0288, 0.6442, 0.5318], ["O", 0.815, 0.051, 0.071], ["Ho", 0.9076, 0.6724, 0.8858], ["O", 0.2801, 0.151, 0.3517], ["Ho", 0.1661, 0.0652, 0.2177], ["O", 0.8882, 0.0754, 0.8287], ["O", 0.2399, 0.8281, 0.5854], ["O", 0.3475, 0.397, 0.1912], ["O", 0.5433, 0.6327, 0.2078], ["Ho", 0.5253, 0.2103, 0.8726], ["Ho", 0.6677, 0.7449, 0.3629], ["O", 0.9829, 0.9011, 0.53], ["Ho", 0.2094, 0.0867, 0.9262], ["Ho", 0.9323, 0.2863, 0.249], ["O", 0.5777, 0.8362, 0.9505], ["Ho", 0.6583, 0.2472, 0.4399], ["O", 0.6406, 0.0973, 0.7653], ["Ho", 0.1415, 0.7113, 0.7118], ["Ho", 0.9591, 0.6202, 0.1805], ["O", 0.1672, 0.9428, 0.8041], ["O", 0.0676, 0.5632, 0.8323], ["Ho", 0.6511, 0.4787, 0.642], ["O", 0.9549, 0.1396, 0.5943], ["O", 0.4777, 0.8415, 0.6824], ["O", 0.3228, 0.5018, 0.9773], ["O", 0.1157, 0.5302, 0.1189], ["O", 0.3037, 0.085, 0.0876], ["O", 0.7746, 0.3591, 0.5522], ["Ho", 0.7222, 0.9774, 0.906], ["O", 0.5859, 0.3303, 0.0355], ["O", 0.3281, 0.7803, 0.0838], ["O", 0.394, 0.3269, 0.7769], ["Ho", 0.9465, 0.1807, 0.9871], ["Ho", 0.3797, 0.2492, 0.6113], ["Ho", 0.7959, 0.2107, 0.7052], ["O", 0.8105, 0.8159, 0.9709], ["Ho", 0.4228, 0.011, 0.3614], ["O", 0.7843, 0.1825, 0.3131], ["O", 0.2189, 0.1322, 0.6397], ["Ho", 0.2014, 0.3737, 0.0723]]}, "run_times": ["r²SCAN and HSE06 on the channel's crystal in our DFT code (4 atoms): 11 s on 16 vCPUs (Intel Xeon).", "melt, quench and vibrations of the glass with PET-MAD, 6 runs (95 atoms): 888 to 1,069 s each on 4 vCPUs (Intel Xeon).", "r²SCAN relaxation of the glass in our DFT code, 6 runs (95 atoms): 86 to 418 s each on 16 vCPUs (AMD EPYC).", "levels of the glass in our DFT code, once with HSE06 and twice with dielectric-dependent PBE0, 6 runs (95 atoms): 182 to 625 s each on 16 vCPUs (AMD EPYC, Intel Xeon).", "melt and quench of the insulator on the channel with PET-MAD, 10 runs (277 atoms): 748 to 1,591 s each on 16 vCPUs (AMD EPYC, Intel Xeon).", "r²SCAN relaxation of the stack in our DFT code, 10 runs (367 atoms): 427 to 1,681 s each on 16 vCPUs (Intel Xeon)."]}